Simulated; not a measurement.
{"formula": "Cu2Au4AlSb", "space_group": "R-3m", "property": "Bader charges", "method": {"name": "r²SCAN, with Bader's analysis of the density", "program": "our DFT code", "known_error": "In our tests on over 100 crystals, our DFT code's and VASP's mean charges of an element differed by 0.01 e in the median, and by about 0.3 e at most, in perchlorates, where our DFT code's match a calculation with all the electrons."}, "notes": ["Sites are numbered by element in the order of the structure's list, and are given only where an element's atoms differ by 0.05 e or more.", "A Bader charge is not an oxidation state: in a salt it's usually smaller, and in an alloy it also counts how the atoms share the space.", "Our own script averages the atoms' charges, and gives any maximum of the density on a bond between two like atoms of a non-metal or metalloid to those atoms.", "Electrons between the atoms, as in an electride, count as an atom's unless the density has a maximum there.", "The values leave out spin–orbit coupling."], "structure": {"cell": {"a": 4.37, "c": 24.896}, "sites": [["Cu", "6c", 0, 0, 0.2615], ["Au", "6c", 0, 0, 0.1071], ["Au", "6c", 0, 0, 0.3701], ["Al", "3a", 0, 0, 0], ["Sb", "3b", 0, 0, 0.5]], "relaxed_in": "r²SCAN", "starting_structure": "a calculated one from the Alexandria database"}, "values": {"mean_charges_e": {"Cu": 0.35, "Au": -0.79, "Al": 1.99, "Sb": 0.48}, "charges_of_unlike_sites_e": {"Au1": -0.67, "Au2": -0.91}, "mean_basin_volumes_Å3": {"Cu": 11.9, "Au": 21.3, "Al": 6.1, "Sb": 22.1}}, "ground_state": {"method": "r²SCAN", "program": "our DFT code", "energy_above_hull_meV_per_atom": 102, "magnetic_order": "none"}, "run_times": {"this_property": ["Our DFT code, r²SCAN single point with Bader charges (8 atoms, 722 k-points): 29 s on 4 vCPUs (AMD EPYC)."]}}